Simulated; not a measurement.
{"series": "Capture at the levels of C_i–H_i in 4H-SiC", "what_changes": "the charge", "about": "These values are gathered from the members' own records, and the series may have further members that aren't given here. A pair of members is compared in the methods that have both. The methods disagree on it if two put it in opposite orders, each by more than any stated margin, and it's otherwise too close to tell if one is within that margin. Signs are counted likewise. A percentage is null where the mean size is within the margin. Agreement between methods doesn't show that they're right.", "quantities": [{"quantity": "the level above the valence band, in eV", "methods_and_checks": ["DFT, in supercells of 120 to 224 sites, with the screened hybrid HSE06, r²SCAN with 1/ε∞ of exact exchange (DD-r²SCAN), the middle-range hybrid HISS and plain r²SCAN. Each has its own band edges and its own curves, along the line between the two charges' minima. A small v is a vacancy. HSE06's levels passed their lab check, missing 55 measured ones, mostly in Si, Ge and GaN, by 0.13 eV on average (10% of the gap), while HISS's and r²SCAN's failed it. HSE06's differences within a host missed by 0.14 eV, nearly their own mean size, its only three in oxides were about 0.4 eV too shallow, and no gate oxide or silicon nitride was checked."], "members": [{"member": "(+1/0)", "HSE06": 1.36, "DD-r²SCAN": 1.41, "HISS": 1.54, "r²SCAN": 0.96}, {"member": "(0/-1)", "note": "Its own record has further notes.", "HSE06": 2.7, "DD-r²SCAN": 2.92, "HISS": 3.13, "r²SCAN": 2.32}], "agreement": {"margin": 0.03, "all methods": {"on_each_member's_sign": {"agree": 2, "disagree": 0}, "on_each_pair's_order": {"disagree": 0}}, "DD-r²SCAN against HSE06": {"on_each_member's_sign": {"agree": 2, "disagree": 0}, "on_each_pair's_order": {"disagree": 0}, "mean_difference": 0.135, "mean_absolute_difference_as_percent_of_the_mean_size": 6.7, "mean_absolute_difference_in_changes_between_members_as_percent_of_their_mean_size": 12.7}, "HISS against HSE06": {"on_each_member's_sign": {"agree": 2, "disagree": 0}, "on_each_pair's_order": {"disagree": 0}, "mean_difference": 0.305, "mean_absolute_difference_as_percent_of_the_mean_size": 15.0, "mean_absolute_difference_in_changes_between_members_as_percent_of_their_mean_size": 18.7}, "r²SCAN against HSE06": {"on_each_member's_sign": {"agree": 2, "disagree": 0}, "on_each_pair's_order": {"disagree": 0}, "mean_difference": -0.39, "mean_absolute_difference_as_percent_of_the_mean_size": 19.2, "mean_absolute_difference_in_changes_between_members_as_percent_of_their_mean_size": 1.5}}}, {"quantity": "the mean of the two charges' relaxation energies, in eV", "methods_and_checks": ["DFT, in supercells of 120 to 224 sites, with the screened hybrid HSE06, r²SCAN with 1/ε∞ of exact exchange (DD-r²SCAN), the middle-range hybrid HISS and plain r²SCAN. Each has its own band edges and its own curves, along the line between the two charges' minima. A small v is a vacancy. These missed their lab check: 20 in HSE06, mostly in GaN, were too large by 0.17 eV on average (53% of their mean), as an offset and not a factor, though changes within a host were good to 28%."], "members": [{"member": "(+1/0)", "HSE06": 0.46, "DD-r²SCAN": 0.47, "HISS": 0.52, "r²SCAN": 0.42}, {"member": "(0/-1)", "note": "Its own record has further notes.", "HSE06": 0.34, "DD-r²SCAN": 0.35, "HISS": 0.39, "r²SCAN": 0.3}], "agreement": {"margin": 0.03, "all methods": {"on_each_member's_sign": {"agree": 2, "disagree": 0}, "on_each_pair's_order": {"disagree": 0}}, "DD-r²SCAN against HSE06": {"on_each_member's_sign": {"agree": 2, "disagree": 0}, "on_each_pair's_order": {"disagree": 0}, "mean_difference": 0.01, "mean_absolute_difference_as_percent_of_the_mean_size": 2.5, "mean_absolute_difference_in_changes_between_members_as_percent_of_their_mean_size": 0.0}, "HISS against HSE06": {"on_each_member's_sign": {"agree": 2, "disagree": 0}, "on_each_pair's_order": {"disagree": 0}, "mean_difference": 0.055, "mean_absolute_difference_as_percent_of_the_mean_size": 13.7, "mean_absolute_difference_in_changes_between_members_as_percent_of_their_mean_size": 8.3}, "r²SCAN against HSE06": {"on_each_member's_sign": {"agree": 2, "disagree": 0}, "on_each_pair's_order": {"disagree": 0}, "mean_difference": -0.04, "mean_absolute_difference_as_percent_of_the_mean_size": 10.0, "mean_absolute_difference_in_changes_between_members_as_percent_of_their_mean_size": 0.0}}}, {"quantity": "the classical barrier to capturing an electron, in eV, where the level is in the gap and the curves give one under 2.5", "methods_and_checks": ["DFT, in supercells of 120 to 224 sites, with the screened hybrid HSE06, r²SCAN with 1/ε∞ of exact exchange (DD-r²SCAN), the middle-range hybrid HISS and plain r²SCAN. Each has its own band edges and its own curves, along the line between the two charges' minima. A small v is a vacancy. These missed their lab check: half of 16 in HSE06 were 0.12 to 2.3 eV where the measured activation energy is under 0.09, so a high one doesn't show that the real capture is slow."], "members": [{"member": "(+1/0)", "note": "HSE06's and r²SCAN's rest on an extended curve."}, {"member": "(0/-1)", "note": "Its own record has further notes.", "HSE06": 0.01, "DD-r²SCAN": 0.05, "HISS": 0.02, "r²SCAN": 0.0}]}]}